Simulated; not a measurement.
{"film": "silicon-rich hydrogenated amorphous silicon nitride (SiN:H) with 13% H", "guest": "W", "charge": "+1", "method": "Plane-wave PAW DFT in our DFT code, at Γ, in fixed periodic cells with one added atom of the guest. Many starts were proposed by a learned potential, and r²SCAN found every structure here, with a cutoff of 330 eV, coarse grids and a held total spin. Energies are single points at those structures, with a free spin and the program's search for lower electronic states, in r²SCAN, r²SCAN+rVV10 and PBEsol at 570 eV, and in HSE06 and DD-PBE0 at 510 eV. (The cutoffs are smooth, and the program's warnings quote their upper ends, 10% higher.) Another method may prefer another site, spin or path than r²SCAN's. DD-PBE0 is PBE0 with 1/ε∞ of exact exchange, here 0.25. A full shell with a wide gap was tested for a magnetic state only in r²SCAN. There is no spin–orbit coupling, and no thermal or zero-point term. A cell's highest filled and lowest empty Kohn–Sham levels are given where they lie at the guest, shifted for its images, which can put them outside the gap.", "cells": "The film is modelled by 5 periodic cells, with no surface, which were chosen from 12 for a low energy and a wide gap. Each was built from chosen groups, with no dangling bond, by Wooten, Winer and Weaire's bond switching on our own rough springs, at a chosen 2.6 g/cm³, so its chemistry is assumed, and a deposited film has more defects. The learned potential PET-MAD-S 1.6 then relaxed each, with or without a brief anneal, and kept whichever of 50 or more local disturbances lowered it, and r²SCAN+rVV10 relaxed it to zero stress. This record uses 2 of them.", "check_against_measurements": "This film and charge haven't been checked. In the method's main check, which it missed, singly charged ions' barriers in SiO₂ and As₂Se₃ were about a quarter too low. Six looser comparisons were from 56% too low to 31% too high, and four disputed or doubtful measurements were missed by factors of 2 to 9.", "known_errors": "Cells' barriers scatter by a median 21% of their mean. A missed chain leaves a barrier too high, and a missed site too low. Searched twice as hard from another seed, 11 barriers under 2.8 eV moved by a mean of 7% (37% at worst). Higher ones are usually too high: 11 moved by a mean of 12% (39% at worst), mostly downwards. The RPA, at r²SCAN's structures, differed from 113 full shells' barriers by a mean of 4%, and VASP's r²SCAN from 14 barriers by 1%. In cells four times as large, 9 barriers at charge +1 moved by a mean of 1.4%, and 3 other saddles weren't found again. Real films have rarer and deeper traps, and other defects, than a few small cells do.", "film_alone": {"atoms_in_a_cell": {"Si": 52, "N": 56, "H": 16}, "density_g_per_cm3": 2.63, "r²SCAN_permittivity_at_Γ_as_a_median_of_three_cells": {"static": 7.06, "optical": 4.07}, "gap_at_Γ_eV": {"r²SCAN": 2.62, "r²SCAN+rVV10": 2.59, "PBEsol": 2.21, "HSE06": 3.29, "DD-PBE0": 4.03}, "flaws_summed_over_these_cells": {"Si with 3 bonds": 2}}, "definitions": "A cell's barrier is the highest top on the lowest chain of hops found that takes the guest from its lowest site to a site at least 10 Å away, and counts from the lowest site. The search, in r²SCAN, pulled the guest from the low sites in many directions, ran elastic bands between some of them, converged the saddles that mattered, and relaxed to both sides of each. The other methods were run only at the first site and r²SCAN's one or two highest tops, so they can miss their own highest. It's that atom's own barrier, with no field and no other defect. The charge is the whole cell's, and the barrier has no correction for its images. The film's strain energy is that of its atoms as they stand, with the guest taken away, over the untouched film. Its lasting change compares the last site with the first, each emptied and relaxed. Two of the film's atoms count as bonded up to 0.33 Å over their covalent radii's sum, unless both are Si, Ge, B or P and they share two or more N, O or C neighbours. A bond is listed as broken or made only if their distance also changes by over 0.5 Å, and a metal's contacts with metals, Si or Ge aren't listed.", "this_charge's_mean_energy_over_the_stablest_at_mid-gap_eV": {"r²SCAN": 0.53, "HSE06": 0.33}, "mean_barrier_eV": {"r²SCAN": 3.92, "r²SCAN+rVV10": 3.92, "PBEsol": 3.87, "HSE06": 3.95, "DD-PBE0": 3.96}, "methods_spread_percent_of_r²SCAN's": 2, "methods_agree_on_the_cells'_order": true, "rates": {"about": "log₁₀ of the rate a second of such a move, from each method's mean barrier, with an assumed prefactor of 10¹³ a second, no field, and the film and the charge unchanged. An error of 0.2 eV is 1.5 powers of ten at 400 °C.", "100 °C": {"r²SCAN": -39.9, "r²SCAN+rVV10": -39.9, "PBEsol": -39.3, "HSE06": -40.3, "DD-PBE0": -40.5, "r²SCAN's_slowest_and_fastest_cells": [-52.0, -27.9]}, "400 °C": {"r²SCAN": -16.3, "r²SCAN+rVV10": -16.3, "PBEsol": -16.0, "HSE06": -16.6, "DD-PBE0": -16.6, "r²SCAN's_slowest_and_fastest_cells": [-23.0, -9.7]}}, "by_cell": {"cell 1": {"search": "8 paths that a learned potential proposed, 643 pulls (250 of them drawing together atoms of the film that had lost a bond) and 31 bands met 412 sites and 54 converged saddles, in 32,313 force calls, of which the last 7,608 gained little or nothing.", "barrier_eV": {"r²SCAN": 3.03, "r²SCAN+rVV10": 3.04, "PBEsol": 3.07, "HSE06": 3.1, "DD-PBE0": 3.11}, "r²SCAN": {"lowest_site": {"film's_bonds_changed": {"broken": {"Si–Si": 1, "Si–H": 1}, "made": {"Si–N": 1, "Si–H": 1}}, "neighbours_Å": "H 1.71, H 1.95, N 2.27, Si 2.34, Si 2.44, Si 2.54, Si 2.56, N 2.61", "cell's_moment_μB": 1.0, "guest's_Hirshfeld_moment_μB": 0.25, "film's_strain_energy_eV": 6.13, "atoms_within_3.6_Å_of_the_guest_xyz": "H 1.29 -0.59 -0.95; H 1.68 0.62 0.77; N -0.90 2.06 0.34; Si -1.08 -1.59 -1.33; Si 0.39 0.90 -2.24; Si 1.07 -2.19 0.73; Si -2.25 -0.98 0.72; N -1.61 -0.12 2.05; Si -1.75 1.60 -1.18; Si -1.64 1.60 1.85; Si 2.13 2.01 1.33; H -0.77 2.17 -2.31; H 2.30 -1.95 1.53; N 0.04 -2.40 -2.39; N 1.54 3.18 0.19; N -0.08 -3.14 1.65"}, "highest_top": {"distance_from_the_lowest_site_Å": 5.1, "film's_bonds_changed_since_then": {"broken": {"Si–Si": 1, "Si–N": 1, "Si–H": 2}, "made": {"Si–H": 2, "Si–Si": 1}}, "neighbours_Å": "H 1.75, H 2.09, N 2.19, Si 2.37, Si 2.48, Si 2.54, N 2.54, N 2.62", "cell's_moment_μB": 1.0, "guest's_Hirshfeld_moment_μB": 0.58, "highest_filled_level": {"over_the_film's_valence_edge_eV": -0.33, "share_on_the_guest": 0.42}, "lowest_empty_level": {"over_the_film's_valence_edge_eV": 0.46, "share_on_the_guest": 0.42}, "film's_strain_energy_eV": 4.6, "atoms_within_3.6_Å_of_the_guest_xyz": "H 1.13 -1.31 -0.26; H -0.02 -0.56 2.01; N -1.46 -1.62 -0.22; Si 2.31 0.42 -0.31; Si -1.07 -0.76 -2.11; Si -0.02 -2.53 0.01; Si 0.06 2.53 0.22; N 0.15 0.43 -2.50; N -2.37 1.08 0.33; Si -2.67 -0.67 0.59; H 0.76 1.27 2.53; H 1.02 0.03 -2.83; N -0.90 2.59 -1.31; Si -2.41 1.69 -1.34; N -2.53 0.11 -2.17; H 2.71 1.72 -0.92; N 0.35 -3.02 1.57; Si 0.23 -1.90 2.83; Si -0.05 2.20 -2.74"}, "hops": [{"top_eV": 2.67, "top_is": "the highest point of a pull or a band, as no saddle converged", "neighbours_at_the_top_Å": "H 1.63, H 1.72, N 2.17, Si 2.27, N 2.34", "next_site_eV": 0.48, "neighbours_there_Å": "H 1.69, H 1.69, N 2.33, N 2.41, N 2.49, Si 2.51, Si 2.51, N 2.64", "guest_moves_Å": 2.3, "film's_largest_move_Å": 2.4, "lesser_sites_passed": 3}, {"top_eV": 2.71, "neighbours_at_the_top_Å": "H 1.66, H 1.69, H 1.91, Si 2.52", "next_site_eV": 0.44, "neighbours_there_Å": "H 1.68, H 1.71, H 1.92, N 1.94, H 2.01, N 2.40, Si 2.40", "guest_moves_Å": 3.2, "film's_largest_move_Å": 3.1, "lesser_sites_passed": 6}, {"top_eV": 2.05, "neighbours_at_the_top_Å": "H 1.71, H 1.74, H 1.85, N 2.34, Si 2.37, Si 2.53", "next_site_eV": 0.44, "neighbours_there_Å": "H 1.69, H 1.84, N 2.24, Si 2.39, N 2.39, Si 2.47, Si 2.50", "guest_moves_Å": 3.0, "film's_largest_move_Å": 2.8, "lesser_sites_passed": 6}, {"top_eV": 1.9, "top_is": "the highest point of a pull or a band, as no saddle converged", "neighbours_at_the_top_Å": "H 1.83, H 1.84, N 2.25, Si 2.31, N 2.38, Si 2.49, Si 2.52", "next_site_eV": 0.4, "neighbours_there_Å": "H 1.73, H 1.86, N 2.28, N 2.38, Si 2.38, Si 2.47, Si 2.57", "guest_moves_Å": 0.1, "film's_largest_move_Å": 3.3, "lesser_sites_passed": 2}, {"top_eV": 3.03, "neighbours_at_the_top_Å": "H 1.75, H 2.09, N 2.19, Si 2.37, Si 2.48, Si 2.54, N 2.54, N 2.62", "next_site_eV": 0.44, "neighbours_there_Å": "H 1.71, H 1.88, N 2.13, N 2.22, N 2.37, N 2.65", "guest_moves_Å": 4.0, "film's_largest_move_Å": 2.9, "lesser_sites_passed": 6}, {"top_eV": 2.52, "neighbours_at_the_top_Å": "H 1.72, N 1.93, N 2.12, Si 2.38, N 2.53", "next_site_eV": 1.42, "neighbours_there_Å": "H 1.70, N 2.04, N 2.21, N 2.35, Si 2.43, N 2.45, N 2.74", "guest_moves_Å": 3.5, "film's_largest_move_Å": 2.5, "lesser_sites_passed": 4}], "film's_bonds_changed_at_the_end": {"broken": {"Si–N": 2, "Si–H": 2}, "made": {"Si–Si": 1, "Si–H": 1}}, "lasting_change_in_the_film_eV": -1.3}}, "cell 2": {"search": "6 paths that a learned potential proposed, 1137 pulls (484 of them drawing together atoms of the film that had lost a bond) and 27 bands met 559 sites and 63 converged saddles, in 53,298 force calls, of which the last 14,702 gained little or nothing.", "barrier_eV": {"r²SCAN": 4.81, "r²SCAN+rVV10": 4.79, "PBEsol": 4.66, "HSE06": 4.79, "DD-PBE0": 4.8}, "r²SCAN": {"lowest_site": {"film's_bonds_changed": {"broken": {"Si–Si": 1, "Si–N": 1, "Si–H": 1}, "made": {"Si–H": 1}}, "neighbours_Å": "H 1.87, N 1.99, Si 2.38, Si 2.38, Si 2.57, Si 2.62", "cell's_moment_μB": 1.0, "guest's_Hirshfeld_moment_μB": 0.45, "highest_filled_level": {"over_the_film's_valence_edge_eV": -0.2, "share_on_the_guest": 0.29}, "lowest_empty_level": {"over_the_film's_valence_edge_eV": 0.59, "share_on_the_guest": 0.28}, "film's_strain_energy_eV": 4.7, "atoms_within_3.6_Å_of_the_guest_xyz": "H -1.07 1.46 0.44; N 1.48 0.89 -0.99; Si -0.34 1.27 1.93; Si -1.98 -1.05 -0.78; Si 1.48 -1.69 0.80; Si -0.92 -1.71 1.69; Si 0.29 -2.25 -1.31; Si 2.05 2.04 0.20; N 1.12 2.15 1.75; Si 1.35 0.30 -2.66; N 0.79 -1.37 -2.73; N 0.48 -2.74 1.69; N -1.48 -2.60 -1.36; H -1.96 -2.64 1.17"}, "highest_top": {"distance_from_the_lowest_site_Å": 4.9, "film's_bonds_changed_since_then": {"broken": {"Si–H": 1, "Si–N": 1}, "made": {"Si–Si": 1, "Si–N": 1, "Si–H": 1}}, "neighbours_Å": "N 1.98, N 2.04, Si 2.39, N 2.52, N 2.67, Si 2.76", "cell's_moment_μB": 1.0, "guest's_Hirshfeld_moment_μB": 0.92, "highest_filled_level": {"over_the_film's_valence_edge_eV": 0.28, "share_on_the_guest": 0.26}, "lowest_empty_level": {"over_the_film's_valence_edge_eV": 1.35, "share_on_the_guest": 0.41}, "film's_strain_energy_eV": 5.53, "atoms_within_3.6_Å_of_the_guest_xyz": "N 1.82 -0.18 0.76; N -1.80 -0.19 0.95; Si 0.05 2.31 -0.63; Si 2.21 0.75 -0.77; H -2.19 -1.06 0.58; N -2.03 -0.02 -1.48; N 1.73 -0.46 -1.99; Si 0.66 1.02 2.48; Si -2.54 1.06 -0.21; H -2.53 -0.91 -1.46; H -0.24 -2.94 -0.85; N -1.75 2.53 -0.51; Si -1.76 -0.36 2.69; N -0.21 -0.21 3.39; N -0.31 0.90 -3.35; Si 3.03 -1.21 1.33"}, "hops": [{"top_eV": 0.92, "top_is": "the highest point of a pull or a band, as no saddle converged", "neighbours_at_the_top_Å": "H 1.85, H 1.87, N 2.00, Si 2.42, Si 2.51, Si 2.68", "next_site_eV": 0.03, "neighbours_there_Å": "H 1.85, H 1.86, N 2.11, Si 2.36, Si 2.41, Si 2.63", "guest_moves_Å": 0.3, "film's_largest_move_Å": 3.9, "lesser_sites_passed": 2}, {"top_eV": 4.54, "neighbours_at_the_top_Å": "N 2.29, Si 2.32, N 2.36, Si 2.41, Si 2.49, Si 2.55, Si 2.68", "next_site_eV": 2.26, "neighbours_there_Å": "N 2.09, N 2.21, N 2.32, Si 2.41, Si 2.42, Si 2.45, Si 3.29", "guest_moves_Å": 2.8, "film's_largest_move_Å": 1.4, "lesser_sites_passed": 8}, {"top_eV": 4.81, "neighbours_at_the_top_Å": "N 1.98, N 2.04, Si 2.39, N 2.52, N 2.67, Si 2.76", "next_site_eV": 2.51, "neighbours_there_Å": "N 2.02, N 2.21, N 2.21, Si 2.41, Si 2.45, N 2.73", "guest_moves_Å": 3.1, "film's_largest_move_Å": 1.1, "lesser_sites_passed": 3}, {"top_eV": 4.33, "neighbours_at_the_top_Å": "H 2.09, N 2.19, N 2.21, N 2.24, N 2.44, N 2.46, Si 2.86", "next_site_eV": 3.22, "neighbours_there_Å": "H 1.70, N 2.19, N 2.26, N 2.29, N 2.29, Si 2.36", "guest_moves_Å": 1.6, "film's_largest_move_Å": 1.4, "lesser_sites_passed": 2}, {"top_eV": 4.11, "top_is": "the highest point of a pull or a band, as no saddle converged", "neighbours_at_the_top_Å": "H 1.71, N 2.24, H 2.29, N 2.30, Si 2.44, N 2.45, N 2.68", "next_site_eV": 3.27, "neighbours_there_Å": "H 1.72, N 2.18, N 2.38, Si 2.43, N 2.51, N 2.68", "guest_moves_Å": 1.5, "film's_largest_move_Å": 3.2}, {"top_eV": 4.37, "neighbours_at_the_top_Å": "H 1.67, H 1.85, Si 2.51", "next_site_eV": 1.58, "neighbours_there_Å": "H 1.78, H 1.93, H 1.94, H 1.99, N 2.13, Si 2.38, N 2.42", "guest_moves_Å": 3.6, "film's_largest_move_Å": 2.6, "lesser_sites_passed": 3}], "film's_bonds_changed_at_the_end": {"broken": {"Si–H": 1, "Si–N": 1}, "made": {"Si–Si": 1, "Si–N": 1, "Si–H": 1}}, "lasting_change_in_the_film_eV": -1.14}}}, "doubts": ["Some of these results are doubtful; see the notes after them."], "notes_on_the_results": {"doubts": ["In cell 1 the guest leaves the film damaged, so a lower way probably exists, which may be a collective one.", "In the single step over the highest top in cell 1, one of the film's atoms moves 1.3 Å, and the guest only 0.5 Å. That may be what frees the guest, or a lower chain may avoid it."]}, "run_times": ["further relaxations at one charge, in r²SCAN at the searches' cutoff, in our DFT code, 2 runs (125 atoms): 185 to 186 s each on one H100.", "a stretch of the search for hops, in r²SCAN at the searches' cutoff, in our DFT code, 8 runs (125 atoms): 314 to 4,250 s each on one H100.", "searches for saddles and their ends with a learned potential, and not DFT, 4 runs (125 atoms): 514 to 693 s each on one shared H100.", "saddles from proposed paths, in r²SCAN at the searches' cutoff, in our DFT code, 2 runs (125 atoms): 382 to 408 s each on one H100.", "bands that could complete a lower chain, in r²SCAN at the searches' cutoff, in our DFT code (125 atoms): 180 s on one H100.", "single points in r²SCAN, with the search for lower states, in our DFT code, 8 runs (124 to 125 atoms): 93 to 777 s each on 8 vCPUs (AMD EPYC 9755).", "single points in r²SCAN, then r²SCAN+rVV10, then PBEsol, with the search for lower states, in our DFT code, 4 runs (125 atoms): 189 to 270 s each on 8 vCPUs (AMD EPYC 9755).", "single points in HSE06, then DD-PBE0, with the search for lower states, in our DFT code, 4 runs (125 atoms): 23 to 37 s each on one H100.", "relaxations of the film with the guest taken out, in r²SCAN at the searches' cutoff, in our DFT code, 2 runs (124 atoms): 231 to 549 s each on 4 vCPUs (AMD EPYC 9755)."]}